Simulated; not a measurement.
{"formula": "Rb2SeBr4", "space_group": "I4/mmm", "property": "spin–orbit splittings at the band edges", "method": {"name": "r²SCAN with spin–orbit coupling", "program": "dft", "known_error": "In our tests on 11 semiconductors with no atom heavier than tellurium, r²SCAN's split-off energies were typically 5% under the measured ones (in Carrier and Wei, arXiv:cond-mat/0403409), while its gaps are usually too narrow, and its spin splittings have had only one test against measurement (Sakano et al., arXiv:1205.3005)."}, "notes": ["The bands, and so the gap, were made self-consistent with spin–orbit coupling, with no atom moved.", "The crystal has an inversion, which with time reversal keeps every level twofold, so no band's spins are split.", "Coordinates of k are in the reciprocal axes of the conventional cell.", "The remaining notes are on the crystal's structure and ground state.", "The gap of a halide in r²SCAN+rVV10 is typically 25 to 35% too narrow, by our tests."], "values": {"r²SCAN_gap_without_the_coupling_eV": 2.03, "r²SCAN_gap_with_the_coupling_eV": 2.03, "valence_top_at": "zone-boundary point k = (0.5, 0.5, 0.5)", "conduction_bottom_at": "near k = (0.51, 0.01, 0.01)", "valence_spin_splitting_meV": 0, "valence_spin_splitting_coefficient_α_eV_Å": 0, "conduction_spin_splitting_meV": 0, "conduction_spin_splitting_coefficient_α_eV_Å": 0}, "structure": {"cell": {"a": 7.575, "c": 8.922}, "sites": [["Rb", "4d", 0, 0.5, 0.25], ["Se", "2a", 0, 0, 0], ["Br", "8h", 0.2443, 0.2443, 0]], "relaxed_in": "r²SCAN+rVV10", "starting_structure": "a calculated one from the Alexandria database"}, "ground_state": {"method": "r²SCAN+rVV10", "program": "dft", "energy_above_hull_meV_per_atom": 39, "magnetic_order": "none"}, "notes_on_the_results": {"notes": ["Without the coupling, neither edge is a threefold level that lies clear of the other bands, so no split-off energy is given."]}, "run_times": {"this_property": ["r²SCAN single point, 2 runs (7 atoms): 4 s (45 k-points) and 7 s (192 k-points) on 4 vCPUs (Intel Xeon).", "r²SCAN single point with band energies, 2 runs (7 atoms, 45 k-points): 6 s (bands at 20 k-points) and 14 s (bands at 38 k-points) on 4 vCPUs (Intel Xeon).", "r²SCAN+SOC single point with band energies (7 atoms, 45 k-points, with a search for the band edges over many further k-points): 5 s on 16 vCPUs (AMD EPYC).", "Together these used 3.4 vCPU-minutes."]}}